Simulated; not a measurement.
{"formula": "YAl7N8", "space_group": "Cm", "property": "surface energy and band edges", "of": {"face": "(1 1 0)", "terminations": ["YAl, with N at 1.14 Å beneath it as cut", "2 Al, with N at 0.45 Å beneath it as cut"]}, "method": {"name": "r²SCAN on a slab, with HSE06 for the band edges that are marked so", "program": "dft", "known_error": "We haven't tested such a face's values against measurement."}, "notes": ["The surface stress is rough: in our test on one face of a metal, it went from 0.8 to 1.9 N/m with the mesh and the thickness.", "The cut breaks 10.8 Al–N (1.93 to 1.97 Å) and 5.4 Y–N (2.13 to 2.19 Å) bonds per nm², for the two new faces together.", "The slab's two sides differ, so its energy and stress are their means, and any pair of numbers is in the order of the terminations.", "The slab is bare and stoichiometric. A learned potential (PET-OMat) chose its cut and starting positions, from which r²SCAN relaxed it, with its middle held. A reconstruction may have been missed.", "The remaining notes are on the crystal's structure and ground state.", "The gap in r²SCAN is typically 20 to 30% too narrow, by our tests."], "caution": "Some of these results are doubtful; see the notes after them.", "structure": {"cell": {"a": 10.182, "b": 6.377, "c": 7.505, "beta": 132.21}, "sites": [["Y", "2a", 0, 0, 0], ["Al", "2a", 0.0957, 0, 0.6747], ["Al", "2a", 0.5066, 0, 0.017], ["Al", "2a", 0.5782, 0, 0.6701], ["Al", "4b", 0.2526, 0.2555, 0.5069], ["Al", "4b", 0.3453, 0.2474, 0.1841], ["N", "2a", 0.219, 0, 0.0078], ["N", "2a", 0.285, 0, 0.6752], ["N", "2a", 0.7011, 0, 0.0124], ["N", "2a", 0.7467, 0, 0.6391], ["N", "4b", 0.0348, 0.2706, 0.1953], ["N", "4b", 0.4445, 0.2547, 0.5126]], "relaxed_in": "r²SCAN", "starting_structure": "an ordered model of a disordered alloy, made by putting other elements into a structure from the Materials Project or the Crystallography Open Database and relaxing it with the learned potential PET-OMat", "slab": {"atoms": 80, "thickness_A": 24.3, "surface_cell": {"a": 6.01, "b": 6.41, "gamma": 74.3}}}, "values": {"mean_surface_energy_J_per_m2": 2.5, "ionisation_energy_eV": null, "electron_affinity_eV": null, "mean_tensile_surface_stress_averaged_over_directions_N_per_m": 1.2, "outer_atoms_move_out_from_slab_middle_A": [{"Y": 0.09, "Al": -0.42}, {"Al": {"least": -0.48, "greatest": -0.38}}]}, "ground_state": {"method": "r²SCAN", "program": "dft", "energy_above_hull_meV_per_atom": 152, "magnetic_order": "none"}, "notes_on_the_results": {"notes": ["Once relaxed, the slab seems to have an electric field inside, which tilts its levels from one face to the other. So its levels are unreliable, and aren't given as values.", "Relaxing forms new Al–N bonds of 2.02 Å in place of severed ones.", "It moves Y atoms by up to 1.2 Å, so the values are of a face that has rearranged, and may no longer end as it was cut.", "The slab has no gap, because its faces have states of their own or charge passes between them. Moments or a larger reconstruction could open a gap and lower the energy."]}, "run_times": {"this_property": ["The learned potential PET-OMat, first guess at the structure, which DFT may not use (16 atoms): 7 s on 4 vCPUs (Intel Xeon).", "The learned potential PET-OMat, screening and relaxations of candidate slabs, 4 runs (at most 128 atoms): from 65 s (1 face) to 8.8 min (14 faces) on 16 vCPUs, summing to 16 min.", "r²SCAN single point, 15 runs: from 11 s (64 atoms, 4 k-points, cell with vacuum) to 3.1 min (80 atoms, 81 k-points, cell with vacuum) on 16 vCPUs (AMD EPYC), summing to 13 min.", "r²SCAN single point, 6 runs: from 9 s (16 atoms, 80 k-points) to 28 s (32 atoms, 16 k-points, cell with vacuum) on 4 vCPUs (AMD EPYC), summing to 93 s.", "r²SCAN relaxation in a fixed cell, 7 runs (cell with vacuum): from 11 s (32 atoms, 9 k-points, 6 steps) to 2.1 min (80 atoms, 36 k-points, 6 steps) on 16 vCPUs (AMD EPYC), summing to 4.9 min.", "r²SCAN single point with band energies, 2 runs (cell with vacuum): 22 s (48 atoms, 16 k-points, bands at 13 k-points) and 61 s (96 atoms, 8 k-points, bands at 17 k-points) on 16 vCPUs (AMD EPYC).", "r²SCAN single point with band energies, 2 runs (16 atoms, bands at 1 k-point): 6 s (3×3×3 k-mesh) and 7 s (45 k-points) on 4 vCPUs (AMD EPYC).", "HSE06 single point with band energies (16 atoms, 3×3×3 k-mesh, bands at 1 k-point): 13 s on 16 vCPUs (AMD EPYC).", "HSE06 single point, 3 runs (cell with vacuum): from 58 s (32 atoms, 4 k-points) to 25 min (48 atoms, 16 k-points) on 16 vCPUs (AMD EPYC), summing to 32 min.", "Together these used 18 vCPU-hours.", "These runs were for 4 cuts of its faces together."]}}